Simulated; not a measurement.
{"series": "The resistivity of Pt between the sites in conductors for wiring", "what_changes": "the conductor, and the site in a compound", "about": "These values are gathered from the members' own records, and the series may have further members that aren't given here. A pair of members is compared in the methods that have both. The methods disagree on it if two put it in opposite orders, each by more than any stated margin, and it's otherwise too close to tell if one is within that margin. Signs are counted likewise. A percentage is null where the mean size is within the margin. Agreement between methods doesn't show that they're right.", "quantities": [{"quantity": "the added resistivity in the dilute limit, in µΩ·cm per at.%, as a mean over directions", "methods_and_checks": ["The cold residual resistivity of a lone relaxed defect, by plane-wave PAW DFT, with no spin–orbit coupling. This method passed its lab check on elemental metals. The main method differed from the measured residual resistivities of 67 solutes and vacancies, in 12 elemental metals, by 30% on average, where our limit for passing is 35%. The 6 vacancies were off by a factor of 1.6 on average (5 too high), and the 12 solutes in cobalt by a factor of 1.6 on average (11 too low). The worst was a magnetic solute, too low by a factor of 4.9 in r²SCAN, but within a quarter in three other functionals. The main method differed from 6 less certain values, among them Ru's only two, by a factor of 2.3 on average. We found no measurement for Rh, Ir or a compound."], "members": [{"member": "CoSi2: Pt as an extra atom that has pushed Co off its site", "note": "A host atom has moved 2.68 Å from its site, so the method is less reliable for it. In r²SCAN it lies 0.2 eV above two separate defects, Pt on the Co site and an extra Co atom, so it's probably only metastable against parting into those.", "r²SCAN": 8.77, "PBEsol": 8.92, "RPBE": 9.14, "LAK": 8.73}, {"member": "NiSi2: Pt as an extra atom that has pushed Ni off its site", "note": "By our own energies silicon separates from this compound before it reaches its exact composition. Even beside silicon, Ni would occupy more than 2% of the Si sites at 400 °C in r²SCAN and RPBE, though not in PBEsol, so the real crystal may never be dilute in its defects. A host atom has moved 2.77 Å from its site, so the method is less reliable for it. In r²SCAN the pair of the guest and the pushed atom is hardly bound, if at all, as its energy is +0.03 eV against two separate defects, Pt on the Ni site and an extra Ni atom.", "r²SCAN": 16.7, "PBEsol": 15.0, "RPBE": 14.0, "LAK": 16.8}], "agreement": {"margin": 0.1, "all methods": {"on_each_member's_sign": {"agree": 2, "disagree": 0}, "on_each_pair's_order": {"agree": 1, "disagree": 0}}, "PBEsol against r²SCAN": {"on_each_member's_sign": {"agree": 2, "disagree": 0}, "on_each_pair's_order": {"agree": 1, "disagree": 0}, "mean_difference": -0.775, "mean_absolute_difference_as_percent_of_the_mean_size": 7.3, "mean_absolute_difference_in_changes_between_members_as_percent_of_their_mean_size": 23.3}, "RPBE against r²SCAN": {"on_each_member's_sign": {"agree": 2, "disagree": 0}, "on_each_pair's_order": {"agree": 1, "disagree": 0}, "mean_difference": -1.16, "mean_absolute_difference_as_percent_of_the_mean_size": 12.1, "mean_absolute_difference_in_changes_between_members_as_percent_of_their_mean_size": 38.7}, "LAK against r²SCAN": {"on_each_member's_sign": {"agree": 2, "disagree": 0}, "on_each_pair's_order": {"agree": 1, "disagree": 0}, "mean_difference": 0.03, "mean_absolute_difference_as_percent_of_the_mean_size": 0.5, "mean_absolute_difference_in_changes_between_members_as_percent_of_their_mean_size": 1.8}}}]}